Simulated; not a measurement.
{"formula": "La6InSn2", "space_group": "P-62m", "property": "magnetic moments under pressure", "method": {"name": "r²SCAN, from cells of slightly less and more volume with the shape and atoms relaxed, at 0 K", "program": "dft", "known_error": "In our tests of r²SCAN on three strongly magnetic metals, the net moment's fall with pressure was within 12% of the measured one in two of them, but three times too small in YFe₂, and in 29 crystals whose d ln m/d ln V was 1 or more, another meta-GGA found no magnetic order in half, and typically differed by a factor of two in the rest."}, "notes": ["The values leave out spin–orbit coupling.", "The remaining notes are on the crystal's structure and ground state.", "r²SCAN can give a metal moments that are too large, or that the real one lacks, and can choose the wrong order."], "structure": {"cell": {"a": 8.785, "c": 4.702}, "sites": [["La", "3f", 0.4113, 0, 0], ["La", "3g", 0.7411, 0, 0.5], ["In", "1a", 0, 0, 0], ["Sn", "2d", "1/3", "2/3", 0.5]], "relaxed_in": "r²SCAN", "starting_structure": "a calculated one from the Alexandria database"}, "values": {"log_moment_slope_with_log_volume": 0.32, "hydrostatic_bulk_modulus_GPa": 43.6}, "ground_state": {"method": "r²SCAN", "program": "dft", "energy_above_hull_meV_per_atom": 0, "magnetic_order": "ferromagnetic"}, "notes_on_the_results": {"notes": ["With 2% less and more volume (steps of 0.02 in ln V), and the shape and atoms relaxed, in the same magnetic order, the pressure changes by +0.90 and −0.84 GPa, which is a bulk modulus of 43.6 GPa. Each 1% of volume changes a by 0.31% and c by 0.38%.", "The integral of the spin density's size, which is 0.63 μB per atom, changes by −0.65% when squeezed and by +0.63% when stretched, so d ln m/d ln V is 0.32. The net moment changes by −0.008 and +0.008 μB per formula unit."]}, "run_times": {"this_property": ["r²SCAN relaxation in a fixed cell, 7 runs (9 atoms, 396 k-points, spin-polarised): from 28 s (2 steps) to 74 s (3 steps) on 16 vCPUs, summing to 6.3 min."]}}